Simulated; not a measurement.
{"formula": "CaAlTaO5", "space_group": "C2/c", "property": "electric field gradients and quadrupole couplings", "method": {"name": "r²SCAN", "program": "dft", "known_error": "In our tests on 74 crystals, 83 quadrupole couplings of various elements lay typically 10% from the measured ones, and within 25% four times in five, though small ones can be far off."}, "notes": ["The gradients are for atoms at rest. Vzz is the tensor's principal value of largest size. A coupling is the size of eQVzz/h, for the isotope's tabulated quadrupole moment Q (Stone, IAEA, INDC(NDS)-0833, 2021). A site's number counts its element's sites in the structure's order.", "Spin–orbit coupling is left out, which can move the gradients at and beside Ta. In our tests it moved some heavy elements' by next to nothing, and Bi's in Bi₂Se₃ by over half.", "The remaining notes are on the crystal's structure and ground state.", "In a wide-gap oxide of Ti, V, Nb, Ta, Mo or W, the gap in r²SCAN is typically 0 to 15% below the measured edge of absorption, by our tests."], "values": {"sites": {"Ca": {"Vzz_1e21_V_per_m2": 5.75, "asymmetry": 0.33, "isotope": "43Ca", "quadrupole_coupling_size_MHz": 5.67, "highest_NQR_line_MHz": 1.2}, "Al": {"Vzz_1e21_V_per_m2": 0.88, "asymmetry": 0.78, "Vzz_axis": "at 48° to its shortest bond (to O)", "isotope": "27Al", "quadrupole_coupling_size_MHz": 3.12, "highest_NQR_line_MHz": 0.855}, "Ta": {"Vzz_1e21_V_per_m2": 12.4, "asymmetry": 0.14, "isotope": "181Ta", "quadrupole_coupling_size_MHz": 948, "highest_NQR_line_MHz": 203}, "O1": {"Vzz_1e21_V_per_m2": -1.95, "asymmetry": 0.51, "isotope": "17O", "quadrupole_coupling_size_MHz": 1.21, "highest_NQR_line_MHz": 0.345}, "O2": {"Vzz_1e21_V_per_m2": 1.9, "asymmetry": 0.28, "isotope": "17O", "quadrupole_coupling_size_MHz": 1.18, "highest_NQR_line_MHz": 0.348}, "O3": {"Vzz_1e21_V_per_m2": 1.73, "asymmetry": 0.49, "isotope": "17O", "quadrupole_coupling_size_MHz": 1.07, "highest_NQR_line_MHz": 0.307}}}, "structure": {"cell": {"a": 6.718, "b": 8.938, "c": 7.368, "beta": 114.4}, "sites": [["Ca", "4e", 0, 0.3325, 0.25], ["Al", "4e", 0, 0.6835, 0.25], ["Ta", "4a", 0, 0, 0], ["O", "4e", 0, 0.0744, 0.25], ["O", "8f", 0.1038, 0.2038, 0.6128], ["O", "8f", 0.1913, 0.4418, 0.9127]], "relaxed_in": "r²SCAN", "starting_structure": "a calculated one from the Materials Project"}, "ground_state": {"method": "r²SCAN", "program": "dft", "energy_above_hull_meV_per_atom": 6, "magnetic_order": "none"}, "notes_on_the_results": {"notes": ["By Löwdin's projections, Al's p orbital along the axis of Vzz holds 0.40 electrons, and the two across it 0.43 each on average. These counts move charge from anions to cations, so they compare only between sites with like neighbours, and to about 0.03 electron. So small an imbalance says little about the gradient."]}, "run_times": {"this_property": ["r²SCAN single point with electric field gradients (16 atoms, 245 k-points): 10 s on 16 vCPUs (AMD EPYC).", "r²SCAN single point (16 atoms, 245 k-points): 5 s on 16 vCPUs (AMD EPYC).", "Together these used 4.0 vCPU-minutes."]}}